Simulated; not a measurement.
{"formula": "Sc2Mn2C3", "space_group": "C2/m", "property": "orbital make-up of the electronic states", "method": {"name": "r²SCAN, with Löwdin's projections of the states", "program": "our DFT code", "known_error": "In our tests on 61 crystals, our DFT code and VASP agreed within 0.05 eV on a centre and 1 point on a share nine times in ten, but another choice of orbitals often changes a share by 10 to 60% of itself, and typically moves a centre by 0.1 eV, or by 0.3 for an early metal's d and 0.7 for a metal's p."}, "notes": ["Our DFT code projects the states on free atoms' orbitals, made orthogonal by Löwdin's method, and our own script averages over energy, so counts and shares are approximate.", "A shell's centre is the mean energy of the middle 80% of its filled states, over all its element's atoms, and its marks are the means around their 10% and 90% points. Its count includes its share of the bonds, so a formally empty shell has one too.", "Energies are from the Fermi level, and states are counted down to −12 eV, or −17 for Sc 3d and C 2p. A shell may have gaps between its marks, so its centre is a mean and needn't be a level. Weight in a distant band can pull a mark far out, and the centre too.", "Densities of states are of both spins, and are converged to about 5%, except beside narrow peaks and in dips. Those at the Fermi level are averaged over about 0.1 eV, so beside a steep edge they take in its tail.", "The rest of the states lies in shells that aren't named, such as most elements' outer s, or in no orbital, as between the atoms. Most metals' empty p shells aren't projected on, so their neighbours' counts and shares take in part of that weight.", "The d shell of Sc is wide enough to take in part of the neighbours' states, so its weight in the filled states and at the Fermi level can be too high.", "The remaining notes are on the crystal's structure and ground state.", "r²SCAN can give a metal moments that are too large, or that the real one lacks, and can choose the wrong order."], "values": {"filled_shells": {"Sc 3d": {"electrons_per_atom": 1.8, "centre_eV": null, "lower_mark_eV": null, "upper_mark_eV": -0.5}, "Mn 3d": {"electrons_per_atom": 5.7, "centre_eV": -2.96, "lower_mark_eV": -5.9, "upper_mark_eV": -0.7}, "C 2p": {"electrons_per_atom": 3.4, "centre_eV": -3.78, "lower_mark_eV": -5.5, "upper_mark_eV": -1.5}}, "states_at_the_fermi_level_per_eV_per_atom": 0.34, "mean_states_per_eV_per_atom_in_ranges_from_the_fermi_level": {"−1.5 to 0 eV": 0.55, "−0.3 to 0 eV": 0.38, "0 to 0.3 eV": 0.36, "0 to 1.5 eV": 0.49}, "shares_at_the_fermi_level_percent": {"Mn 3d": 46, "Sc 3d": 30, "C 2p": 17, "the rest": 6}, "states_at_the_fermi_level_per_eV_per_atom_of_its_element": {"Sc 3d": 0.35, "Mn 3d": 0.55, "C 2p": 0.14}}, "structure": {"cell": {"a": 10.221, "b": 3.211, "c": 5.271, "beta": 108.16}, "sites": [["Sc", "4i", 0.3869, 0, 0.6886], ["Mn", "4i", 0.1518, 0, 0.8775], ["C", "2a", 0, 0, 0], ["C", "4i", 0.2801, 0, 0.2465]], "relaxed_in": "r²SCAN", "starting_structure": "a calculated one, made by putting other elements into a structure from the Materials Project or the Crystallography Open Database and relaxing it with the learned potential PET-OMat"}, "ground_state": {"method": "r²SCAN", "program": "our DFT code", "energy_above_hull_meV_per_atom": 37, "magnetic_order": "antiferromagnetic"}, "notes_on_the_results": {"notes": ["Part of Sc 3d lies far down, among the s bands, which pull its lower mark down to −8.7 eV, and can pull its centre too, which comes out at −2.85 eV, so neither is given as a value.", "Within 1.5 eV of the Fermi level the density of states, per eV and atom and averaged over about 0.1 eV, is highest (0.94) at the upper end of that range. Within 1.5 eV of the Fermi level it is lowest (0.32) at +0.10 eV."]}, "run_times": {"this_property": ["Our DFT code, r²SCAN single point with density of states (7 atoms, 1,008 k-points, 5,733-point k-mesh for the density of states, spin-polarised): 2.4 min on 16 vCPUs (AMD EPYC)."]}}